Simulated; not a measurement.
{"formula": "Y2CoS", "space_group": "Cmcm", "property": "relaxed structure and formation energy", "method": {"name": "r²SCAN", "program": "dft", "known_error": "On magnetic metals in our tests, it missed measured formation enthalpies by 0.08 eV per atom and volumes by 2% on average. Its competing phases and elements may have used one too. Put on one zero, their energies agreed within 0.13 meV per atom in nine of ten, but about one magnetic run in fifty ended in another state."}, "notes": ["A learned potential took the relaxation's first steps, and DFT finished it. No distortion of lower symmetry was looked for, except any that an order of spins or orbitals brings, so the crystal may be unstable against one.", "The hull is built from a list of measured and predicted phases of these elements, in the same method. Most of those were relaxed by a learned potential and then loosely by DFT, which in a few left the potential's cell as it was.", "In our tests the cohesive energies of 22 transition metals missed by 0.4 eV per atom on average, and a compound carries its elements' errors in proportion.", "The states at the Fermi level are averaged over about 0.1 eV.", "A label such as Y1 counts that element's sites, in the structure's order.", "Our list of phases has no other structure of this formula, so none was compared.", "r²SCAN can give a metal moments that are too large, or that the real one lacks, and can choose the wrong order."], "structure": {"cell": {"a": 3.949, "b": 22.398, "c": 3.87}, "sites": [["Y", "4c", 0, 0.0679, 0.25], ["Y", "4c", 0, 0.3139, 0.25], ["Co", "4c", 0, 0.4747, 0.25], ["S", "4c", 0, 0.1921, 0.25]], "relaxed_in": "r²SCAN", "before_relaxation": {"source": "a calculated one from the Alexandria database", "space_group": "Cmcm", "cell": {"a": 3.937, "b": 22.259, "c": 3.876}, "sites": [["Y", "4c", 0, 0.0675, 0.25], ["Y", "4c", 0, 0.3156, 0.25], ["Co", "4c", 0, 0.4729, 0.25], ["S", "4c", 0, 0.1922, 0.25]]}}, "values": {"formation_energy_eV_per_atom": -1.204, "energy_above_hull_meV_per_atom": 0, "cohesive_energy_eV_per_atom": 5.18, "band_gap_eV": 0.0, "states_at_fermi_level_per_eV_per_atom": 0.3, "unenhanced_sommerfeld_coefficient_mJ_per_K2_per_mol_of_atoms": 0.72, "density_g_per_cm3": 5.22, "volume_Å3_per_atom": 21.39, "magnetic_order": "antiferromagnetic", "kind_of_order_is_decided_in_this_method": true, "net_moment_μB_per_formula_unit": 0.0, "dimensions_of_bonding": 3, "is_polar": false, "nearest_neighbours_Å": {"Co–Co": 2.24, "Y–S": 2.73}, "neighbours": {"Y1": "1 S at 2.78 Å, 6 Co (2 at 2.87 and 4 at 2.93 Å) and 2 Y at 3.61 Å", "Y2": "5 S (1 at 2.73 and 4 at 2.77 Å) [YS₅ square pyramid]", "Co": "2 Co at 2.24 Å (119° apart) and 6 Y (2 at 2.87 and 4 at 2.93 Å)", "S": "6 Y (1 at 2.73, 4 at 2.77 and 1 at 2.78 Å) [SY₆ octahedron]"}, "lowest_mixture_of_other_formulas": [{"formula": "Y6CoS4", "space_group": "Cmcm", "share_of_atoms": 0.688, "formation_energy_eV_per_atom": -1.678, "structure_is_by_analogy": true}, {"formula": "YCo", "space_group": "R-3m", "share_of_atoms": 0.175, "formation_energy_eV_per_atom": -0.116, "structure_is_from": "the Materials Project"}, {"formula": "Y3Co8", "space_group": "Im-3m", "share_of_atoms": 0.138, "formation_energy_eV_per_atom": -0.14, "structure_is_by_analogy": true}], "energy_above_that_mixture_meV_per_atom": -10}, "notes_on_the_results": {"notes": ["Through its 1 S, Y1 shares corners with 5 Y (Y–S–Y 87 to 180°). Through its 5 S, Y2 shares edges with 8 Y, and corners with 9 Y (Y–S–Y 87 to 180°). That count leaves out Co.", "The formation energy is relative to hcp Y (ferromagnetic in r²SCAN, unlike the real metal; the moments lower that metal by about 40 meV per Y atom), ferromagnetic fcc Co (lower in r²SCAN than its usual form) and orthorhombic S₈.", "The relaxed crystal is itself among the listed phases, one from Alexandria."]}, "run_times": {"relaxation_and_ground_state": ["The learned potential PET-OMat, first guess at the structure, which DFT may not use (8 atoms): 11 s on 4 vCPUs (Intel Xeon).", "r²SCAN single point, 7 runs (8 atoms): from 11 s (256 k-points, light settings) to 35 s (256 k-points, spin-polarised, light settings) on 4 vCPUs, summing to 2.5 min.", "r²SCAN single point, 8 runs (spin-polarised): from 17 s (16 atoms, 140 k-points, light settings) to 30 s (16 atoms, 162 k-points, light settings) on 16 vCPUs (AMD EPYC), summing to 2.9 min.", "r²SCAN relaxation, 3 runs (spin-polarised): from 17 s (8 atoms, 240 k-points, 6 steps) to 27 s (16 atoms, 120 k-points, 5 steps) on 16 vCPUs (AMD EPYC), summing to 69 s.", "r²SCAN single point with band energies (16 atoms, 294 k-points, bands at 216 k-points, spin-polarised): 67 s on 16 vCPUs (AMD EPYC).", "Together these used 94 vCPU-minutes."]}}